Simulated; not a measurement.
{"formula": "Rb4Ge(P2Se6)2", "space_group": "Pca2_1", "property": "the band gap in LAK, TASK, mTASK or HLE17, semilocal stand-ins for a hybrid", "method": {"name": "a meta-GGA made for gaps, starting from the crystal as relaxed in r²SCAN+rVV10", "program": "VASP 6.6.1", "settings": {"functional": "HLE17"}, "run_in": "HLE17", "in_general": "Each meta-GGA is self-consistent on the ground state's structure and magnetic order, without spin–orbit coupling. Against measured gaps, our mean signed errors for s–p semiconductors and for insulators over 4.5 eV were: TASK +0.1 and −0.5 eV, mTASK +0.4 and +0.5, LAK −0.2 and −2.4, HLE17 −0.3 and −1.7, and r²SCAN −0.6 and −2.5. All were low for oxides with empty d shells, and TASK averaged −0.7 in oxides and fluorides. VASP gives the levels, and our own scripts find the band edges. Any check in GPAW calls Libxc through a wrapper of our own for LAK and HLE17, and makes some of its PAW files afresh.", "caveats": ["HLE17's authors scaled its exchange and correlation empirically, partly to match semiconductors' measured band gaps, and this crystal may have been among those used."]}, "structure": {"cell": {"a": 14.108, "b": 7.304, "c": 24.288}, "sites": [["Rb", "4a", 0.0272, 0.2055, 0], ["Rb", "4a", 0.1218, 0.3158, 0.4004], ["Rb", "4a", 0.1632, 0.6947, 0.1292], ["Rb", "4a", 0.1789, 0.6843, 0.7735], ["Ge", "4a", 0.0829, 0.1524, 0.6938], ["P", "4a", 0.0486, 0.7529, 0.3063], ["P", "4a", 0.0981, 0.1924, 0.8422], ["P", "4a", 0.1094, 0.3597, 0.5617], ["P", "4a", 0.2139, 0.1284, 0.5757], ["Se", "4a", 0.0153, 0.7312, 0.0193], ["Se", "4a", 0.0547, 0.9685, 0.237], ["Se", "4a", 0.0598, 0.4866, 0.2687], ["Se", "4a", 0.0701, 0.4455, 0.6505], ["Se", "4a", 0.0951, 0.9327, 0.8819], ["Se", "4a", 0.1164, 0.9285, 0.6259], ["Se", "4a", 0.1347, 0.4289, 0.8898], ["Se", "4a", 0.1489, 0.8207, 0.3684], ["Se", "4a", 0.1721, 0.2138, 0.1284], ["Se", "4a", 0.1872, 0.5803, 0.5251], ["Se", "4a", 0.1975, 0.1891, 0.7648], ["Se", "4a", 0.246, 0.0159, 0.4974]], "relaxed_in": "r²SCAN+rVV10", "starting_structure": "a measured one from the Crystallography Open Database"}, "values": {"band_gap_in_HLE17_in_eV": 1.5, "excess_of_the_least_direct_gap_over_the_band_gap_in_HLE17_in_eV": 0}, "notes_on_the_results": {"notes": ["Band gap in HLE17, by VASP, on the structure that r²SCAN+rVV10 gave: 1.50 eV, direct, at Γ.", "Band gap in r²SCAN+rVV10 itself, by our DFT code in the ground state: 1.68 eV, direct, at a point near k = (0, 0.25, 0). Here k is in the reciprocal axes of the conventional cell."]}, "run_times": {"this_calculation": ["VASP, HLE17 ground state and band-edge search (84 atoms, 6 k-points): 3.4 h on 60 vCPUs (AMD EPYC)."]}}